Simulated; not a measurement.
{"fragment": "MoO2I", "formula": "MoO2I", "face": "Mo₅Si₃(110)", "about": "Part of a network of reactions for the thermal atomic layer deposition of Mo5Si3 on itself. The slab was cut from the crystal at rev-vdW-DF2's lattice (a = 9.661, c = 4.905 Å), and is 6.8 Å thick, with its lowest 39% of atoms held and Si outermost. In rev-vdW-DF2 it had the lowest surface energy of 18 endings of 3 low-index faces that aren't polar, each in its smallest cell, at chemical potentials midway between those of the film's equilibria with its two neighbouring solids. In rev-vdW-DF2's tests of this slab with Cl, CO and an adatom, a finer k-mesh than the energies' moved an energy of adsorption by up to 0.01 eV (0.7%), a wider cell (where the site was the same) by 0.010 eV (0.5%), and more held layers by 0.11 eV (5.8%), where the percentages are of those energies' mean size.", "method": "Plane-wave PAW DFT. rev-vdW-DF2 made the structures and vibrations, from starts that learned potentials proposed, and r²SCAN+rVV10, optB88-vdW and RPBE are single points on those structures. optB88-vdW is close kin to rev-vdW-DF2, so their agreement shows little, and RPBE has no dispersion, so it binds large fragments too weakly. A star marks what is adsorbed. Each fragment is alone in its cell on a clean face, where a film that grows is crowded and rough. Energies are electronic, with no zero-point energy unless they say so. The slab is Mo30Si24, with its lowest 21 atoms held, in a cell of 1.01 nm² by 22.5 Å, with a dipole correction. Its k-mesh is 2×2 shifted for structures and 3×3 for energies, which are extrapolated from a Gaussian smearing of 0.2 eV. Each energy had a search for lower electronic states. rev-vdW-DF2's also tested for a magnet, and the other methods have spin only where it found one. Free molecules and solids were relaxed in rev-vdW-DF2 too, in cells and meshes of their own, and each method has one cutoff for them and the slab. Atoms count as bonded within 1.22 times the sum of their covalent radii plus 0.1 Å, and hollows of different stacking aren't told apart. Wavenumbers are with the slab held still, so by the reduced mass the stretch of a bond to one of its atoms is too low, by up to about half where that atom is much the lighter.", "search": "The learned potential PET-MAD relaxed 112 starts, which were made by docking it at random sites. It then tried 64 changes to the lowest. Another learned potential relaxed 144 more starts. DFT relaxed 4 of the proposed structures.", "known_errors": ["Against 9 binding energies of H, O and small molecules on Ru, Rh and Ir, derived from measurements, the mean absolute error was 0.33 eV (29% of the mean size) in rev-vdW-DF2, 0.49 (43%) in r²SCAN+rVV10, 0.33 (29%) in optB88-vdW and 0.29 (25%) in RPBE. In rev-vdW-DF2, all of them were too strong. RPBE's error is mostly that of NH₃ and two alkanes, which it binds too weakly or not at all. In rev-vdW-DF2, 7 differences between them of over 0.2 eV (0.61 on average) were 25% off, and 100% had the right sign. So rev-vdW-DF2 missed our pass mark (0.2 eV and 25%, with differences under 50% off and 85% right in sign). Trends between faces are barely tested. No measured case had a halogen, a precursor or a large ligand, or was on Mo or a compound.", "In all 26 whole reactions that were checked against tabulated enthalpies (of metal halides, carbonyls and RuO₄), all four methods put the way from the gaseous precursor to the film too far uphill, by a mean 1.6 to 1.9 eV a molecule (47% to 57% of the mean size). Their spread doesn't show this error, and how it's shared among the steps is unknown.", "A random 75 early fragments were searched again, about three times as hard and from another seed. In rev-vdW-DF2 that found a state over 0.1 eV lower (3% of a mean formation energy) in 6 of them, by at most 0.8 eV. The larger ones among them had had about 50 to 65 starts on PET-MAD, where later ones have 112."], "first_starts_that_became_something_else_on_PET-MAD": {"MoO2* + I*": 18, "MoOI* + O*": 3}, "adsorption_energy_eV": {"reaction": "MoO2I(g) → MoO2I*", "unpaired_electrons_in_the_gas": 1, "rev-vdW-DF2": -4.57, "r²SCAN+rVV10": -4.83, "optB88-vdW": -4.45, "RPBE": -2.81, "range": "2.02 eV, 48% of their mean size (0.38 eV without RPBE)", "signs": "agree"}, "formation_energy_eV": {"reaction": "Mo(solid) + HI(g) + 2 H2O(g) → MoO2I* + 2.5 H2(g)", "rev-vdW-DF2": -2.82, "r²SCAN+rVV10": -2.93, "optB88-vdW": -3.01, "RPBE": -1.55, "range": "1.46 eV, 57% of their mean size (0.19 eV without RPBE)", "signs": "agree"}, "desorption": {"about": "Whole, by detailed balance with an ideal gas, assuming that every collision sticks with no barrier, on 15 sites a nm². It may react sooner. The adsorbate's atoms vibrate harmonically on a rigid slab, with imaginary modes and those under 50 cm⁻¹ raised to that, which understates the entropy of what is loosely bound.", "°C": [200, 300, 400], "rev-vdW-DF2_zero_point_change_on_adsorbing_eV": 0.03, "free_energy_of_adsorption_at_10_Pa_eV": {"rev-vdW-DF2": [-3.0, -2.69, -2.37], "r²SCAN+rVV10": [-3.26, -2.94, -2.63], "optB88-vdW": [-2.88, -2.56, -2.25], "RPBE": [-1.24, -0.93, -0.61]}, "log10_rate_constant_per_s": {"rev-vdW-DF2": [-28.3, -20.0, -14.1], "r²SCAN+rVV10": [-31.0, -22.2, -16.1], "optB88-vdW": [-26.9, -18.9, -13.2], "RPBE": [-9.6, -4.5, -1.0], "range": [21.4, 17.7, 15.1], "range_without_RPBE": [4.1, 3.3, 2.9]}}, "in_rev-vdW-DF2": {"bonded": "Mo to 3 Mo and 3 Si; I to 2 Mo; O to 2 Mo; O to 1 Si", "bonds_to_the_slab_Å": {"Mo1–Si(s)": [2.4, 2.5, 2.6], "Mo1–Mo(s)": [2.72, 2.88, 3.11], "I2–Mo(s)": [2.82, 2.85], "O3–Mo(s)": [2.02, 2.12], "O4–Si(s)": [1.67]}, "own_bonds_Å": {"Mo1–I2": 2.96, "Mo1–O3": 2.1, "Mo1–O4": 2.02}, "bader_charge_e": -1.92, "bader_charges_e": {"Mo1": 0.79, "I2": -0.28, "O3": -1.07, "O4": -1.35}, "work_function_eV": {"clean": 4.92, "with_it": 4.86}, "d_band_centre_of_the_bonded_atoms_when_clean_eV": -0.34, "largest_move_of_a_slab_atom_Å": 0.36, "wavenumbers_cm-1": "63 89 120 142 199 200 250 282 382 425 468 651", "poses_and_their_eV_above_it_on_the_structures_mesh": [["Mo to 3 Mo and 3 Si; I to 2 Mo; O to 2 Mo; O to 1 Si", 0.0], ["Mo to 3 Mo and 3 Si; I to 2 Mo; O to 1 Mo; O to 1 Si", 0.18], ["Mo to 3 Mo and 3 Si; I to 2 Mo; O to 2 Mo and 1 Si", 0.22], ["Mo to 3 Mo and 3 Si; I to 2 Mo; O to 1 Si", 0.33]], "structure_Å": "Mo1 0.00 0.00 0.64; I2 0.73 -2.73 1.54; O3 -2.09 0.17 0.50; O4 1.75 0.28 1.63; Mo(s) 0.75 0.56 -1.91; Si(s) -0.80 -1.42 -1.13; Mo(s) 1.88 -1.93 -0.91; Mo(s) -1.82 1.58 -0.94; Si(s) 2.47 0.65 0.18; Si(s) 0.60 2.36 0.06; Mo(s) 0.00 -3.90 -0.95; Mo(s) -3.56 -0.49 -0.88"}, "run_times": ["a search for a fragment's poses with the learned potential PET-MAD (58 atoms): 435 s on 16 vCPUs (AMD EPYC).", "relaxations with a learned potential, and not DFT (58 atoms): 21 s on one shared H100.", "rev-vdW-DF2 relaxation of a slab, 5 runs (54 to 58 atoms): 20 to 181 s each on 16 vCPUs (AMD EPYC, Intel Xeon).", "rev-vdW-DF2 single point on a slab, with a search for lower electronic states, 3 runs (54 to 58 atoms): 14 to 263 s each on 16 vCPUs (AMD EPYC, Intel Xeon).", "r²SCAN+rVV10 single point on a slab, with a search for lower electronic states, 2 runs (54 to 58 atoms): 105 to 132 s each on 16 vCPUs (AMD EPYC, Intel Xeon).", "optB88-vdW single point on a slab, with a search for lower electronic states, 2 runs (54 to 58 atoms): 19 to 48 s each on 16 vCPUs (AMD EPYC, Intel Xeon).", "RPBE single point on a slab, with a search for lower electronic states, 2 runs (54 to 58 atoms): 16 to 20 s each on 16 vCPUs (AMD EPYC).", "rev-vdW-DF2 force constants of an adsorbate by finite differences in the DFT code (58 atoms): 575 s on 16 vCPUs (Intel Xeon)."]}